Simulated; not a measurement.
{"material": "Sc(0001) on AlN(11−20) (wurtzite structure)", "family": "metal films on ceramics with which they would react", "design": {"metal": "Sc(0001)", "substrate": "AlN(11-20)"}, "interface": "Sc(0001) on AlN(11−20) (wurtzite structure)", "metal_structure": "hcp", "model": "A clean film on a clean face, at 0 K. It is strained to a common cell with at least six of its atoms to a layer, and never to a smaller one or a multiple of that, even where the two lattices match, so it usually meets the face at many different sites. The work of adhesion is the work to part them, or twice the metal's surface energy if that is less. The contact angle follows from it by the Young–Dupré equation.", "method": "r²SCAN+rVV10 with PAW at 450 eV, in the DFT code. The learned potential PET-MAD searched for the face's reconstruction and the film's placing, and DFT relaxed the lowest that it found, with the ceramic's lower half held and the film's outer layers rigid. There is no dipole correction. Each material's crystal and surface energy, and an insulator's band edges, were calculated once beforehand, and aren't among this design's timed runs.", "check_against_measurements": {"summary": "This method failed its check. On 45 pairs that would react, changes in the work of adhesion were 1.3 J/m² from those of liquid drops, mostly read at second hand, where 0.45 was allowed and predicting none gives 0.94. Under half of the large changes had the right sign. The drops' works were divided by 0.78, for temperature. A real drop lies on the products of its reaction, while this film lies on the unreacted crystal. The angle was not scored, and the height and any barrier are unchecked.", "properties": {}}, "known_limit": "The work to part is the strained film's, while the metal's surface energy is the unstrained one. The contact angle, the cap on the work of adhesion and any interface energy therefore mix the two, and may be biased where the strain changes the film's area by over 5%, as it does in this cell. The size of that bias wasn't calculated.", "work_of_adhesion_J_per_m2": 2.72, "work_to_part_J_per_m2": 2.72, "work_to_part_before_sides_relax_J_per_m2": 3.38, "work_to_part_by_PET_MAD_J_per_m2": 2.47, "given_back_as_sides_relax_J_per_m2": {"film": 0.24, "ceramic": 0.42}, "contact_angle_degrees": 35, "metal_surface_energy_J_per_m2": 1.5, "ceramic_surface_energy_mean_of_both_faces_J_per_m2": 2.71, "first_layer_above_highest_ceramic_atom_angstrom": 1.92, "first_layer_to_nearest_ceramic_atom": {"Sc–Al": {"least_angstrom": 2.61, "mean_angstrom": 2.79, "film_atoms": 6, "film_atoms_near_the_least": 6, "near_means_within_angstrom": 0.35}, "Sc–N": {"least_angstrom": 2.21, "mean_angstrom": 2.41, "film_atoms": 6, "film_atoms_near_the_least": 4, "near_means_within_angstrom": 0.35}}, "in_the_top_angstrom_of_a_cell_of_the_bare_face": "2 N and 2 Al", "area_angstrom2": 53.5, "film_principal_strains": [-0.0011, -0.065], "angle_as_laid_between_film_shortest_in_plane_bond_and_face_shortest_repeat_degrees": 0.0, "k_mesh": [5, 3, 1], "electron_barrier_with_HSE06_edges_eV": 2.15, "ceramic_HSE06_gap_on_its_mesh_eV": 5.63, "barrier_range_over_the_middle_atoms_eV": 0.17, "barrier_definition": "The bulk's HSE06 conduction edge, lined up on the electrostatic potential at the slab's middle atoms, less the slab's r²SCAN+rVV10 Fermi level. The range is the span of those atoms' line-ups. That span is between single sites of a thin, relaxed slab, and isn't the mean's error. In 173 test designs the innermost atoms alone moved the mean by at most about 0.25 eV.", "bulk_HSE06_and_r2SCAN_edges_seconds_on_16_CPUs": 20, "structure_relaxed_by_PET_MAD": {"cell_angstrom": [[-5.374, 0.0, 0.0], [0.0, -9.945, 0.0], [0.0, 0.0, 28.774]], "elements": ["Al", "Al", "Al", "Al", "N", "N", "N", "N", "Al", "Al", "N", "N", "Al", "Al", "N", "N", "Al", "Al", "N", "N", "Al", "Al", "N", "N", "Al", "Al", "Al", "Al", "N", "N", "N", "N", "Al", "Al", "Al", "Al", "N", "N", "N", "N", "Al", "Al", "N", "N", "Al", "Al", "N", "N", "Sc", "Sc", "Sc", "Sc", "Sc", "Sc", "Sc", "Sc", "Sc", "Sc", "Sc", "Sc", "Sc", "Sc", "Sc", "Sc", "Sc", "Sc", "Sc", "Sc", "Sc", "Sc", "Sc", "Sc"], "positions_angstrom": [[-0.736, -5.057, 5.665], [-0.736, -0.084, 5.665], [-4.64, -2.571, 5.665], [-4.64, -7.544, 5.665], [-0.895, -1.849, 5.5], [-0.895, -6.821, 5.5], [-4.481, -4.335, 5.5], [-4.481, -9.308, 5.5], [-3.575, -4.956, 6.987], [-3.575, -9.928, 6.987], [-3.582, -1.881, 7.018], [-3.582, -6.853, 7.018], [-1.8, -2.469, 6.987], [-1.8, -7.442, 6.987], [-1.794, -4.367, 7.019], [-1.794, -9.339, 7.019], [-0.896, -4.969, 8.59], [-0.896, -9.942, 8.59], [-0.896, -1.894, 8.59], [-0.896, -6.867, 8.59], [-4.479, -2.483, 8.59], [-4.479, -7.456, 8.59], [-4.479, -4.38, 8.59], [-4.479, -9.353, 8.59], [-3.576, -4.971, 10.119], [-3.58, -9.953, 10.111], [-1.787, -2.48, 10.126], [-1.803, -7.47, 10.105], [-3.582, -1.903, 10.174], [-3.587, -6.865, 10.158], [-1.789, -4.372, 10.148], [-1.791, -9.366, 10.165], [-0.888, -4.969, 11.667], [-0.896, -9.948, 11.726], [-4.46, -2.492, 11.736], [-4.495, -7.449, 11.7], [-0.873, -1.896, 11.712], [-0.906, -6.859, 11.659], [-4.468, -4.389, 11.713], [-4.492, -9.343, 11.662], [-3.51, -5.029, 13.198], [-3.561, 0.033, 13.148], [-3.576, -1.885, 13.351], [-3.654, -6.929, 13.326], [-1.796, -2.504, 13.215], [-1.843, -7.476, 13.146], [-1.758, -4.406, 13.266], [-1.749, -9.358, 13.331], [-5.474, -8.539, 15.051], [-8.419, -6.778, 15.524], [-4.999, -11.669, 15.089], [-7.763, -10.347, 15.469], [-5.827, -15.136, 14.853], [-8.179, -13.519, 15.621], [-5.826, -10.143, 17.916], [-8.557, -8.556, 18.047], [-5.791, -13.489, 17.787], [-8.522, -11.828, 18.125], [-5.86, -6.833, 17.758], [-8.511, -15.141, 18.213], [-4.984, -8.513, 20.682], [-7.671, -6.856, 20.682], [-4.984, -11.828, 20.682], [-7.671, -10.171, 20.682], [-4.984, -15.143, 20.682], [-7.671, -13.486, 20.682], [-5.88, -10.171, 23.274], [-8.567, -8.513, 23.274], [-5.88, -13.486, 23.274], [-8.567, -11.828, 23.274], [-5.88, -6.856, 23.274], [-8.567, -15.143, 23.274]]}, "structure_relaxed_by_DFT": {"cell_angstrom": [[-5.374, 0.0, 0.0], [0.0, -9.945, 0.0], [0.0, 0.0, 28.774]], "elements": ["Al", "Al", "Al", "Al", "N", "N", "N", "N", "Al", "Al", "N", "N", "Al", "Al", "N", "N", "Al", "Al", "N", "N", "Al", "Al", "N", "N", "Al", "Al", "Al", "Al", "N", "N", "N", "N", "Al", "Al", "Al", "Al", "N", "N", "N", "N", "Al", "Al", "N", "N", "Al", "Al", "N", "N", "Sc", "Sc", "Sc", "Sc", "Sc", "Sc", "Sc", "Sc", "Sc", "Sc", "Sc", "Sc", "Sc", "Sc", "Sc", "Sc", "Sc", "Sc", "Sc", "Sc", "Sc", "Sc", "Sc", "Sc"], "positions_angstrom": [[-0.736, -5.057, 5.665], [-0.736, -0.084, 5.665], [-4.64, -2.571, 5.665], [-4.64, -7.544, 5.665], [-0.895, -1.849, 5.5], [-0.895, -6.821, 5.5], [-4.481, -4.335, 5.5], [-4.481, -9.308, 5.5], [-3.575, -4.956, 6.987], [-3.575, -9.928, 6.987], [-3.582, -1.881, 7.018], [-3.582, -6.853, 7.018], [-1.8, -2.469, 6.987], [-1.8, -7.442, 6.987], [-1.794, -4.367, 7.019], [-1.794, -9.339, 7.019], [-0.896, -4.969, 8.59], [-0.896, -9.942, 8.59], [-0.896, -1.894, 8.59], [-0.896, -6.867, 8.59], [-4.479, -2.483, 8.59], [-4.479, -7.456, 8.59], [-4.479, -4.38, 8.59], [-4.479, -9.353, 8.59], [-3.577, -4.972, 10.125], [-3.579, -9.953, 10.122], [-1.785, -2.482, 10.134], [-1.798, -7.467, 10.123], [-3.58, -1.904, 10.159], [-3.583, -6.866, 10.142], [-1.79, -4.377, 10.136], [-1.791, -9.364, 10.151], [-0.892, -4.968, 11.685], [-0.892, -9.953, 11.732], [-4.455, -2.494, 11.75], [-4.49, -7.448, 11.706], [-0.87, -1.902, 11.678], [-0.902, -6.86, 11.657], [-4.47, -4.391, 11.68], [-4.491, -9.339, 11.642], [-3.534, -5.003, 13.197], [-3.592, 0.052, 13.162], [-3.567, -1.883, 13.33], [-3.63, -6.919, 13.299], [-1.763, -2.482, 13.222], [-1.82, -7.478, 13.178], [-1.763, -4.398, 13.26], [-1.751, -9.366, 13.306], [-5.443, -8.532, 15.105], [-8.473, -6.722, 15.497], [-5.019, -11.62, 15.063], [-7.721, -10.369, 15.41], [-5.821, -15.108, 14.867], [-8.216, -13.491, 15.556], [-5.856, -10.134, 17.858], [-8.579, -8.536, 18.01], [-5.844, -13.46, 17.755], [-8.542, -11.806, 18.095], [-5.905, -6.806, 17.749], [-8.58, -15.123, 18.166], [-5.021, -8.499, 20.63], [-7.708, -6.842, 20.63], [-5.021, -11.814, 20.63], [-7.708, -10.157, 20.63], [-5.021, -15.129, 20.63], [-7.708, -13.472, 20.63], [-5.917, -10.157, 23.222], [-8.604, -8.499, 23.222], [-5.917, -13.472, 23.222], [-8.604, -11.814, 23.222], [-5.917, -6.842, 23.222], [-8.604, -15.129, 23.222]]}, "notes_on_the_results": {"warnings": ["By PET-MAD's energies of known phases, these two would react, by 0.56 eV an atom. This is their contact before any new phase has grown."]}, "run_times": ["search of a film's placings with PET-MAD (72 atoms): 77 s on 16 vCPUs (Intel Xeon).", "r²SCAN+rVV10 relaxation of a slab, 5 runs (24 to 72 atoms): 37 to 284 s each on 16 vCPUs (Intel Xeon).", "r²SCAN+rVV10 levels of a slab (72 atoms): 55 s on 16 vCPUs (Intel Xeon)."]}